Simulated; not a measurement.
{"formula": "Al5O6(BO3)", "space_group": "Cmc2_1", "property": "spontaneous polarisation and its reversal", "method": {"name": "r²SCAN, by the Berry phase along a path from a relaxed non-polar structure, at 0 K", "program": "The DFT code, with our own scripts for that structure, the path, the branch and the barrier", "known_error": "The error of these figures isn't known, since our tests against measurement counted no such run."}, "notes": ["Of six far references that were found, DFT was given only the two that a learned potential, PET-OMat, chose after relaxing each itself. No value here is the potential's.", "The search can miss a real ferroelectric, as in our tests it did NaNO₂, which reverses by turning its groups.", "The remaining notes are on the crystal's structure and ground state.", "The gap in r²SCAN is typically 20 to 30% too narrow, by our tests."], "caution": "Some of these results are doubtful; see the notes after them.", "values": {"spontaneous_polarisation_μC_per_cm2": null, "switching_barrier_upper_bound_meV_per_atom": null, "polar_well_depth_upper_bound_meV_per_atom": null, "ideal_switching_field_upper_bound_MV_per_cm": null}, "structure": {"cell": {"a": 5.678, "b": 14.997, "c": 7.698}, "sites": [["Al", "4a", 0, 0.0563, 0.0001], ["Al", "4a", 0, 0.2031, 0.3508], ["Al", "4a", 0, 0.2444, 0], ["Al", "8b", 0.248, 0.116, 0.6844], ["B", "4a", 0, 0.4847, 0.4623], ["O", "4a", 0, 0.0456, 0.6115], ["O", "4a", 0, 0.1478, 0.1473], ["O", "4a", 0, 0.1695, 0.8161], ["O", "4a", 0, 0.3088, 0.2489], ["O", "4a", 0, 0.4536, 0.0911], ["O", "8b", 0.2104, 0.4523, 0.398], ["O", "8b", 0.2428, 0.1903, 0.4843]], "relaxed_in": "r²SCAN", "starting_structure": "a calculated one from the Materials Project"}, "ground_state": {"method": "r²SCAN", "program": "dft", "energy_above_hull_meV_per_atom": 0, "magnetic_order": "none"}, "notes_on_the_results": {"notes": ["This run failed a check, so its figures are only in these notes, as calculated, and aren't given as values. The route that was found is so long and so high that it says little of the crystal's own polarisation.", "The polarisation came out as 14.8 μC/cm², along +c. The polarisation is the change from the reference, a non-polar structure halfway to the reversed crystal, on the one branch that the Berry phase follows over 11 points of a path from there to the crystal, which are interpolated and not relaxed. It is the charge that this route carries, and one that moves other atoms, or turns whole molecules, can give another size or the opposite sign.", "Relaxed with its symmetry held, the reference has space group P-1, and came out 394 meV per atom above the crystal.", "With its own axes and origin, it has a = 6.132 Å, b = 7.123 Å, c = 9.453 Å, alpha = 95.07°, beta = 106.47° and gamma = 90.26°, with Al at 1a (0, 0, 0), Al at 1g (0, 0.5, 0.5), Al at 2i (0.158, 0.267, 0.7897), Al at 2i (0.1587, 0.3871, 0.259), Al at 2i (0.2594, 0.1044, 0.5231), Al at 2i (0.3434, 0.7876, 0.2059), B at 1d (0.5, 0, 0), B at 1e (0.5, 0.5, 0), O at 1b (0, 0, 0.5), O at 1f (0.5, 0, 0.5), O at 2i (0.055, 0.4552, 0.6891), O at 2i (0.059, 0.8584, 0.174), O at 2i (0.0774, 0.2082, 0.1234), O at 2i (0.1996, 0.3295, 0.4505), O at 2i (0.334, 0.9275, 0.0313), O at 2i (0.3438, 0.5536, 0.2282), O at 2i (0.3549, 0.367, 0.9567) and O at 2i (0.3617, 0.1448, 0.7229).", "From the reference to the crystal, the crystal's sites move along the polarisation by Al1 +0.05, Al2 +0.18, Al3 +0.09, Al4 −0.02, B +0.20, O1 −0.32, O2 +0.16, O3 −0.21, O4 −0.23, O5 +0.12, O6 +0.06 and O7 +0.18 Å, measured from the mean of the O atoms. The largest shift in any direction is 1.58 Å, of O.", "Barrier to reversal: at most 612 meV per atom, at 52% of the way from the crystal to the reference. The points between the two are interpolated and not relaxed, so the hump may be far smaller or absent on a better path, and another route could be easier. Without the hump, the barrier would be the reference's own height.", "Ideal switching field: at most 2801 MV/cm, from the path's steepest slope of the energy against the polarisation, with the whole crystal turning over at once. Real crystals switch at far lower fields, by moving the walls between domains, if they don't break down first.", "The path has a gap at every point that was calculated, and the reference's is 3.23 eV.", "Another reference, in space group P2_1/m, lies 302 meV per atom above the crystal, so the polar well is at most that deep. Its unrelaxed path's barrier is 616 meV per atom. By that route the polarisation would be 33.6 μC/cm² along +c, since other atoms end in other places, and so more or less charge is carried across the crystal.", "The search found only far references, which take a large shear, or a shift of over 1.2 Å for some atom or 0.56 Å as a root mean square. A real crystal may well not switch by so long a route.", "A path with a barrier of over 300 meV per atom doesn't show that a field could reverse the crystal."]}, "run_times": {"this_property": ["The learned potential PET-OMat, screening of polarisation-switching paths (30 atoms, 6 paths): 44 s on 4 vCPUs (Intel Xeon).", "r²SCAN relaxation, 3 runs (30 atoms): from 7 s (24 k-points, 2 steps) to 17 s (32 k-points, 10 steps) on 16 vCPUs (AMD EPYC), summing to 38 s.", "r²SCAN single point, 2 runs (30 atoms): 13 s (120 k-points) and 16 s (112 k-points) on 16 vCPUs (AMD EPYC).", "r²SCAN single point with band energies, 3 runs (30 atoms, 24 k-points): from 10 s (bands at 72 k-points) to 25 s (bands at 29 k-points) on 16 vCPUs, summing to 51 s.", "r²SCAN single point with band energies (30 atoms, 24 k-points, bands at 5 k-points): 16 s on 4 vCPUs (AMD EPYC).", "r²SCAN single point with Berry-phase polarisation, 21 runs (30 atoms, 100 k-points): 32 s to 1.7 min each on 16 vCPUs, summing to 21 min.", "Together these used 6.1 vCPU-hours."]}}